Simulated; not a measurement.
{"formula": "Cs6Au2I3Br", "space_group": "C2/m", "property": "electric field gradients and quadrupole couplings", "method": {"name": "r²SCAN+rVV10", "program": "dft", "known_error": "These runs use's own PAW data, which differ from the ground state's."}, "notes": ["The gradients are for atoms at rest. Vzz is the tensor's principal value of largest size. A coupling is the size of eQVzz/h, for the isotope's tabulated quadrupole moment Q (Stone, IAEA, INDC(NDS)-0833, 2021). A site's number counts its element's sites in the structure's order.", "Spin–orbit coupling is left out, which can move the gradients at and beside Au and I. In our tests it moved some heavy elements' by next to nothing, and Bi's in Bi₂Se₃ by over half.", "The remaining notes are on the crystal's structure and ground state.", "In our tests on compounds of Rh, Ir, Pd, Pt or Au with oxygen or a halogen, the gap in r²SCAN+rVV10 was typically 30 to 50% narrower than HSE06's, which may itself be too wide."], "values": {"sites": {"Cs1": {"Vzz_1e21_V_per_m2": -1.47, "asymmetry": 0.17, "isotope": "133Cs", "quadrupole_coupling_size_MHz": 0.122, "highest_NQR_line_MHz": 0.026}, "Cs2": {"Vzz_1e21_V_per_m2": -1.46, "asymmetry": 0.16, "isotope": "133Cs", "quadrupole_coupling_size_MHz": 0.121, "highest_NQR_line_MHz": 0.026}, "Au": {"Vzz_1e21_V_per_m2": -1.26, "asymmetry": 0.0, "Vzz_axis": "at 57° to its shortest bond (to Cs)", "isotope": "197Au", "quadrupole_coupling_size_MHz": 16.6, "highest_NQR_line_MHz": 8.32}, "I1": {"Vzz_1e21_V_per_m2": 1.78, "asymmetry": 0.17, "isotope": "127I", "quadrupole_coupling_size_MHz": 29.7, "highest_NQR_line_MHz": 8.85}, "I2": {"Vzz_1e21_V_per_m2": 1.77, "asymmetry": 0.08, "isotope": "127I", "quadrupole_coupling_size_MHz": 29.5, "highest_NQR_line_MHz": 8.84}, "Br": {"Vzz_1e21_V_per_m2": -0.78, "asymmetry": 0.01, "isotope": "79Br", "quadrupole_coupling_size_MHz": 5.85, "highest_NQR_line_MHz": 2.93}}}, "structure": {"cell": {"a": 9.091, "b": 15.747, "c": 9.08, "beta": 109.5}, "sites": [["Cs", "4i", 0.2435, 0, 0.231], ["Cs", "8j", 0.2439, 0.3332, 0.2313], ["Au", "4g", 0, 0.1667, 0], ["I", "2c", 0, 0, 0.5], ["I", "4h", 0, 0.3335, 0.5], ["Br", "2b", 0, 0.5, 0]], "relaxed_in": "r²SCAN+rVV10", "starting_structure": "a calculated one from the Alexandria database"}, "ground_state": {"method": "r²SCAN+rVV10", "program": "dft", "energy_above_hull_meV_per_atom": 69, "magnetic_order": "none"}, "notes_on_the_results": {"notes": ["By Löwdin's projections in the DFT code, Au's d orbitals hold 9.84 electrons, and dxy + dx²−y² − (dxz + dyz)/2 − dz² is −0.01, with z along the axis of Vzz. These counts move charge from anions to cations, so they compare only between sites with like neighbours, and to about 0.03 electron. A positive imbalance makes Vzz more positive, but uneven p orbitals, which aren't counted, often outweigh it.", "The gradient at Au is less sure than the known error says. Those of linear gold(I) were 11 to 38% too small, and those of square-planar gold(III) up to 1.9 mm/s off, most of all where the measured one is near zero."]}, "run_times": {"this_property": ["r²SCAN+rVV10 single point with electric field gradients (12 atoms, 4×4×4 k-mesh): 68 s on 4 vCPUs (Intel Xeon).", "r²SCAN+rVV10 single point (12 atoms, 4×4×4 k-mesh): 38 s on 16 vCPUs (Intel Xeon).", "Together these used 15 vCPU-minutes."]}}